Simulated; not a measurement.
{"formula": "BaAg2IrF8", "space_group": "P2/m", "property": "refractive index and optical absorption", "method": {"name": "r²SCAN by independent particles, moved to HSE06's gap, without excitons, local fields, phonons or spin–orbit coupling", "program": "dft", "known_error": "We have no test on magnets, and in our tests on 54 other crystals with direct gaps over 1.2 eV, it missed the refractive index measured below the gap by 3% on average."}, "notes": ["Spin–orbit coupling, which is left out, may change the gap and this spectrum.", "The onsets share the error of HSE06's gap. In our one test on a magnet of a 4d or 5d metal HSE06's gap was about 2 eV wider than the measured one, and in 44 magnetic insulators of 3d metals it missed by 0.7 eV on average.", "The remaining notes are on the crystal's structure and ground state.", "The magnetic orders were compared without spin–orbit coupling, which is strong on Ir, and can change which is lowest.", "r²SCAN can choose the wrong magnetic order, or give one to a crystal that really has none."], "caution": "Some of these results are doubtful; see the notes after them.", "values": {"refractive_index_at_long_wavelengths": 1.76, "electronic_permittivity": 3.08, "refractive_index_at_589_nm": 1.8, "refractive_index_at_589_nm_by_polarisation": {"along b": 1.61, "at 40° from c": 1.82, "at 47° from a": 1.96}, "birefringence_at_long_wavelengths": 0.111, "birefringence_at_589_nm": 0.353, "abbe_number": null, "onset_of_direct_absorption_at_1_per_μm_eV": 1.67, "onset_above_band_gap_eV": 0.0, "onset_of_direct_absorption_at_10_per_μm_eV": 2.34, "direct_absorption_at_589_nm_per_μm": 2.9, "efficiency_of_an_ideal_solar_cell_0.5_μm_thick_by_direct_absorption_percent": 26.8}, "structure": {"cell": {"a": 4.441, "b": 7.729, "c": 5.526, "beta": 97.59}, "sites": [["Ag", "2i", 0, 0.2521, 0], ["Ba", "1g", 0.5, 0, 0.5], ["Ir", "1h", 0.5, 0.5, 0.5], ["F", "2m", 0.0359, 0, 0.7587], ["F", "2n", 0.1223, 0.5, 0.2837], ["F", "4o", 0.4007, 0.3102, 0.7136]], "relaxed_in": "r²SCAN", "starting_structure": "a calculated one from the Alexandria database"}, "ground_state": {"method": "r²SCAN", "program": "dft", "energy_above_hull_meV_per_atom": 67, "magnetic_order": "antiferromagnetic"}, "notes_on_the_results": {"notes": ["Every transition is moved up by 1.45 eV, which makes the least direct gap 1.67 eV, as in HSE06. That is also its band gap, to within 0.02 eV.", "The transition across r²SCAN's least direct gap is forbidden or nearly so: its Kane energy 2|p|²/m is under 0.01 eV. No transition at that point up to 3.0 eV higher has a mean Kane energy of 1 eV.", "Some polarisation reaches 1 per μm at 1.67 eV, and at 2.05 eV all of them do, a spread of 0.38 eV. The first polarisation lies along b and the last at 26° from a, 90° apart.", "Up to 9 eV, the mean ε₂, smoothed by 0.1 eV, has peaks of 1.1 at 3.0 eV and 1.8 at 5.6 eV.", "Light of 589 nm lies above the direct gap, so the index there is the real part of a complex one, which we haven't tested and which can change fast with the wavelength. The mean index rises by 0.0234 from 656 to 486 nm, for an Abbe number of 34.4, which doesn't count, since the crystal absorbs at or near those wavelengths.", "Sunlight (AM1.5G) offers 23.6 mA/cm² above the band gap of 1.66 eV, of which a film 500 nm thick on a mirror, with no reflection at its front, absorbs 21.4. With only the radiative loss of a perfect absorber with that gap, a film's efficiency would be 26.8%. That is as uncertain as the absorption near the edge.", "The shift exceeds the gap that it corrects, so the strength of the absorption near the edge is uncertain. Where that absorption is strong, the index is uncertain too, even at long wavelengths. In a magnet one shift for all transitions is crude, and those within an ion's own shell, which colour many such crystals, are missing. If p, d or f levels of Ir form a band edge, spin–orbit coupling mixes them, which can brighten a weak or forbidden transition, though not one that parity forbids, and can shrink the spread between polarisations.", "The remaining notes are on the crystal's structure and ground state.", "Without a U, the gap in r²SCAN of a compound with moments on an open d shell can be several times too narrow.", "Spin–orbit coupling takes the ground state's largest spin moment from 0.48 to 0.29 μB."]}, "run_times": {"this_property": ["HSE06 single point with band energies (24 atoms, 24 k-points, bands at 5 k-points, spin-polarised): 1.9 min on 16 vCPUs (AMD EPYC).", "r²SCAN single point with independent-particle optics (24 atoms, 240 k-points, 120-point k-mesh for the optics, 219 bands, k·p interpolation between the k-points, spin-polarised): 3.1 min on 16 vCPUs (AMD EPYC).", "r²SCAN single point with independent-particle optics (24 atoms, 240 k-points, 1 k-point for the optics, 49 empty bands, spin-polarised): 2.7 min on 16 vCPUs (AMD EPYC).", "Together these used 2.1 vCPU-hours."]}}